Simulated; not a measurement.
{"formula": "CsRb4CuSb2", "space_group": "R-3m", "property": "electric field gradients and quadrupole couplings", "method": {"name": "r²SCAN+rVV10", "program": "dft", "known_error": "In our tests on 74 crystals, 83 quadrupole couplings of various elements lay typically 10% from the measured ones, and within 25% four times in five, though small ones can be far off."}, "notes": ["The gradients are for atoms at rest. Vzz is the tensor's principal value of largest size. A coupling is the size of eQVzz/h, for the isotope's tabulated quadrupole moment Q (Stone, IAEA, INDC(NDS)-0833, 2021). A site's number counts its element's sites in the structure's order.", "Spin–orbit coupling is left out, which can move the gradients at and beside Sb. In our tests it moved some heavy elements' by next to nothing, and Bi's in Bi₂Se₃ by over half.", "The remaining notes are on the crystal's structure and ground state.", "The gap in r²SCAN+rVV10 is typically 20 to 30% too narrow, by our tests."], "structure": {"cell": {"a": 6.162, "c": 28.793}, "sites": [["Cs", "3a", 0, 0, 0], ["Rb", "6c", 0, 0, 0.14], ["Rb", "6c", 0, 0, 0.2834], ["Cu", "3b", 0, 0, 0.5], ["Sb", "6c", 0, 0, 0.4141]], "relaxed_in": "r²SCAN+rVV10", "starting_structure": "a calculated one from the Open Quantum Materials Database"}, "values": {"sites": {"Cs": {"Vzz_1e21_V_per_m2": -0.166, "asymmetry": 0.0, "isotope": "133Cs", "quadrupole_coupling_size_MHz": 0.014, "highest_NQR_line_MHz": 0.003}, "Rb1": {"Vzz_1e21_V_per_m2": 4.43, "asymmetry": 0.0, "isotope": "87Rb", "quadrupole_coupling_size_MHz": 14.3, "highest_NQR_line_MHz": 7.15}, "Rb2": {"Vzz_1e21_V_per_m2": 2.18, "asymmetry": 0.0, "isotope": "87Rb", "quadrupole_coupling_size_MHz": 7.02, "highest_NQR_line_MHz": 3.51}, "Cu": {"Vzz_1e21_V_per_m2": -8.19, "asymmetry": 0.0, "Vzz_axis": "along c (towards a neighbouring Sb)", "isotope": "63Cu", "quadrupole_coupling_size_MHz": 43.6, "highest_NQR_line_MHz": 21.8}, "Sb": {"Vzz_1e21_V_per_m2": 0.58, "asymmetry": 0.0, "isotope": "121Sb", "quadrupole_coupling_size_MHz": 7.68, "highest_NQR_line_MHz": 2.3}}}, "ground_state": {"method": "r²SCAN+rVV10", "program": "dft", "energy_above_hull_meV_per_atom": 5, "magnetic_order": "none"}, "notes_on_the_results": {"notes": ["By Löwdin's projections, Cu's d orbitals hold 9.85 electrons, and dxy + dx²−y² − (dxz + dyz)/2 − dz² is +0.11, with z along the axis of Vzz. These counts move charge from anions to cations, so they compare only between sites with like neighbours, and to about 0.03 electron. A positive imbalance makes Vzz more positive, but uneven p orbitals, which aren't counted, often outweigh it."]}, "run_times": {"this_property": ["r²SCAN+rVV10 single point with electric field gradients (8 atoms, 196 k-points): 38 s on 4 vCPUs (Intel Xeon).", "r²SCAN+rVV10 single point (8 atoms, 196 k-points): 40 s on 4 vCPUs (Intel Xeon).", "Together these used 5.2 vCPU-minutes."]}}